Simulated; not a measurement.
{"formula": "YP3O9", "space_group": "Cc", "property": "spin–orbit splittings at the band edges", "method": {"name": "r²SCAN with spin–orbit coupling", "program": "dft", "known_error": "In our tests on 11 semiconductors with no atom heavier than tellurium, r²SCAN's split-off energies were typically 5% under the measured ones (in Carrier and Wei, arXiv:cond-mat/0403409), while its gaps are usually too narrow, and its spin splittings have had only one test against measurement (Sakano et al., arXiv:1205.3005)."}, "notes": ["The bands, and so the gap, were made self-consistent with spin–orbit coupling, with no atom moved.", "Coordinates of k are in the reciprocal axes of the conventional cell.", "The remaining notes are on the crystal's structure and ground state.", "A real form can lie above another if it is made at high pressure or temperature. DFT can also misrank two forms, as r²SCAN puts rutile above anatase, and hcp Co above bcc.", "The gap in r²SCAN is typically 20 to 30% too narrow, by our tests."], "structure": {"cell": {"a": 14.227, "b": 6.743, "c": 10.08, "beta": 127.59}, "sites": [["Y", "4a", 0, 0.2333, 0], ["P", "4a", 0.152, 0.4115, 0.8349], ["P", "4a", 0.2573, 0.0822, 0.7734], ["P", "4a", 0.3469, 0.3949, 0.6624], ["O", "4a", 0.068, 0.3182, 0.858], ["O", "4a", 0.1026, 0.4898, 0.1725], ["O", "4a", 0.1362, 0.013, 0.6322], ["O", "4a", 0.2289, 0.4285, 0.4777], ["O", "4a", 0.2505, 0.2528, 0.8774], ["O", "4a", 0.3174, 0.1855, 0.7001], ["O", "4a", 0.3438, 0.0665, 0.3964], ["O", "4a", 0.3603, 0.4527, 0.2798], ["O", "4a", 0.4488, 0.3687, 0.6583]], "relaxed_in": "r²SCAN", "starting_structure": "a calculated one from the Materials Project"}, "values": {"r²SCAN_gap_without_the_coupling_eV": 6.49, "r²SCAN_gap_with_the_coupling_eV": 6.49, "valence_top_at": "near k = (0.5, 0, −0.69)", "conduction_bottom_at": "Γ", "valence_spin_splitting_meV": 1, "conduction_spin_splitting_meV": 0, "conduction_spin_splitting_coefficient_α_eV_Å": "under 0.05"}, "ground_state": {"method": "r²SCAN", "program": "dft", "energy_above_hull_meV_per_atom": 12, "magnetic_order": "none"}, "notes_on_the_results": {"notes": ["Without the coupling, neither edge is a threefold level that lies clear of the other bands, so no split-off energy is given.", "Spins at the valence edge: the band's two branches lie 1.1 meV apart. The edge is a valley away from the k-points at which time reversal makes them meet, so it has no linear coefficient.", "Spins at the conduction edge: the band's two branches lie within 1 meV of each other. Near Γ they have no splitting that is linear in k, or one with a coefficient under 0.05 eV Å.", "The remaining notes are on the crystal's structure and ground state.", "The crystal lies 12 meV per atom above another structure of this formula, a measured one (COD 1533452) in space group P2_1/m."]}, "run_times": {"this_property": ["r²SCAN+SOC single point with band energies (26 atoms, 30 k-points, with a search for the band edges over many further k-points): 9.8 min on 16 vCPUs (AMD EPYC)."]}}